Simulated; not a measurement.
{"reaction": "SiCl(OMe)3 → SiCl(OMe)2 + OMe", "what": "Loss of OMe from chlorotrimethoxysilane as a radical, in the gas", "ligands": {"OMe": "methoxo"}, "about": "Each species is calculated as one uncharged molecule in vacuum, in its lowest form found, whatever its form in a real solid, liquid or vapour. Molecules are chosen to fill series, and some have never been made.", "series": ["Loss of OMe from MCl(OMe)3 as a radical, in the gas", "Loss of X from SiClX3 as a radical, in the gas", "Loss of OMe from Si(OMe)3Z as a radical, in the gas", "Loss of OMe from Si(OMe)ₙCl₄₋ₙ as a radical, in the gas"], "method": {"program": "The DFT code, in Gaussian basis sets, with all electrons and scalar relativity (X2C).", "structures": "Shapes, conformers and spins were searched with the learned potential OrbMol-v2. The lowest few of each spin were then relaxed in PBE0-D3(BJ), which also gave the harmonic vibrations. That used x2c-TZVPPall on C and H, and the energies' basis on other atoms.", "energies": "Single points on those structures, each with a search for lower electronic states, in x2c-TZVPPall (quadruple zeta from K on) with added diffuse functions, and with no counterpoise correction. Open shells are unrestricted, and so is a singlet where that lowers it. Each species has the spin that is lowest in ωB97M-V, which is the main method. ωB97M(2) is a double hybrid.", "CCSD(T)": "On restricted Hartree–Fock orbitals, in x2c-TZVPPall, plus MP2's change on going to x2c-QZVPPall with added diffuse functions. Hf to Hg instead have cc-pwCVTZ-PP and cc-pwCVQZ-PP, with core potentials. The valence is correlated, with any shells just under it, and the rest is frozen. It isn't extrapolated to a complete basis.", "thermal_terms": "An ideal gas at 1 bar, of rigid rotors with PBE0-D3(BJ)'s unscaled harmonic vibrations. The entropy of modes under about 100 cm⁻¹ is damped by Grimme's formula. Only one conformer counts, so entropies and free energies of floppy molecules are rough. All the methods share these terms, and the spin–orbit shift.", "charges_and_bond_orders": "Intrinsic charges and spin populations come from the DFT code's own form of intrinsic atomic orbitals, and bond orders are Wiberg–Mayer indices in similar orbitals.", "spin_orbit_coupling": "Only degenerate radicals' first-order lowering is counted, from their PBE0 orbitals, or for a free atom from the DFT code's built-in PBE atom."}, "check_against_measurements": "This reaction counts as unchecked, as the check had too few cases like it. On 36 measured main-group bond enthalpies (nearly all to H, halogens or alkyls, and none of them to Ga or In), ωB97M-V is off by a mean of 10 kJ/mol (3.1%), and passes the marks that were set beforehand.", "check_of_the_search": "Of 139 random reactions that were searched again, with 2.5 times the effort and other random starts, 0 of 263 species and 2 of 32 saddles came out over 4 kJ/mol lower. The largest fall in a barrier was 41 kJ/mol (13%). The reaction enthalpies moved by a mean of 0.1 kJ/mol (0.04%). That leaves out 1 whose repeat hadn't ended.", "products_less_reactants": {"enthalpy_at_298_K_kJ_per_mol": {"ωB97M-V": 511.7, "PBE0-D3(BJ)": 478.9, "r²SCAN-D4": 473.3, "ωB97M(2)": 513.9, "CCSD(T)": 518.6}, "agreement": "The 5 values agree on its sign. They span 45 kJ/mol, or 9% of ωB97M-V's.", "its_parts_kJ_per_mol": {"ωB97M-V electronic energy": 529.4, "spin–orbit shift": -0.8, "PBE0-D3(BJ) zero-point energy": -20.1, "heating to 298 K": 3.2}, "PBE0-D3(BJ)_entropy_at_298_K_J_per_mol_K": 186, "ωB97M-V_Gibbs_energy_at_1_bar_kJ_per_mol": {"298 K": 456, "500 K": 418, "700 K": 379}, "D3(BJ)_dispersion's_part_of_PBE0's_value_kJ_per_mol": 9.3}, "the_broken_bond_in_PBE0-D3(BJ)": {"ligand": "OMe", "distances_Å": {"Si–O": 1.613}, "bond_order": 0.79, "relaxed_force_constant_N_per_m": 519, "ligand's_intrinsic_charge_e": -0.44, "ligand's_Bader_charge_e": -0.81, "electronic_energy_to_part_the_unrelaxed_fragments_kJ_per_mol": 505, "their_relaxation_afterwards_kJ_per_mol": {"the rest": -3, "the ligand": -6}}, "ceilings_on_the_rate": {"method": "A rough ceiling, as no path was searched: the equilibrium constant, times the rate at which the two products would rejoin if every collision of hard spheres 5 Å across did so, and at most kT/h. A barrier to rejoining, a change of spin or the need to line up makes the real rate lower, perhaps by powers of ten. It's the forward rate alone, in the high-pressure limit, so a small molecule at a reactor's pressure can be far slower, and a surface far faster. The rates aren't checked against measurements, and an error of 10 kJ/mol changes one 8-fold at 300 °C. The methods share their entropies, whose error can be tenfold too, and isn't in the spread.", "200 °C": {"log10_of_the_rate_per_s": {"ωB97M-V": -36.8, "PBE0-D3(BJ)": -33.2, "r²SCAN-D4": -32.5, "ωB97M(2)": -37.0, "CCSD(T)": -37.5}, "spread_across_methods_in_powers_of_ten": 5.0, "in_ωB97M-V": {"set_by": "the products' parting", "ΔH_kJ_per_mol": 511, "log10_of_the_prefactor_of_exp(−ΔH/RT)_per_s": 19.6}}, "300 °C": {"log10_of_the_rate_per_s": {"ωB97M-V": -26.9, "PBE0-D3(BJ)": -23.9, "r²SCAN-D4": -23.4, "ωB97M(2)": -27.1, "CCSD(T)": -27.6}, "spread_across_methods_in_powers_of_ten": 4.1, "in_ωB97M-V": {"set_by": "the products' parting", "ΔH_kJ_per_mol": 510, "log10_of_the_prefactor_of_exp(−ΔH/RT)_per_s": 19.6}}, "400 °C": {"log10_of_the_rate_per_s": {"ωB97M-V": -20.0, "PBE0-D3(BJ)": -17.5, "r²SCAN-D4": -17.0, "ωB97M(2)": -20.2, "CCSD(T)": -20.5}, "spread_across_methods_in_powers_of_ten": 3.5, "in_ωB97M-V": {"set_by": "the products' parting", "ΔH_kJ_per_mol": 510, "log10_of_the_prefactor_of_exp(−ΔH/RT)_per_s": 19.5}}}, "species": [{"species": "SiCl(OMe)3", "name": "chlorotrimethoxysilane", "formula": "C3H9ClO3Si", "spin": "singlet", "starts_relaxed": {"by the learned potential": 32, "by DFT, until clearly higher": 2}, "in_PBE0-D3(BJ)": {"bonds_to_the_centre": [{"ligand": "Cl", "count": 1, "distances_Å": {"Si–Cl": 2.063}, "bond_order": 0.82, "relaxed_force_constant_N_per_m": 258, "ligand's_intrinsic_charge_e": -0.37}, {"ligand": "OMe", "count": 3, "distances_Å": {"Si–O": 1.613}, "bond_order": 0.79, "relaxed_force_constant_N_per_m": 519, "ligand's_intrinsic_charge_e": -0.44}], "angles_degrees": {"Cl–Si–O": [109], "O–Si–O": [110]}, "centre's_charge_e": {"intrinsic": 1.68, "Bader": 3.21}, "dipole_moment_D": 0.05, "highest_filled_level_eV": -8.55, "orbital_gap_eV": 8.39, "zero_point_energy_kJ_per_mol": 344.1, "entropy_at_298_K_J_per_mol_K": 444, "strongest_harmonic_infrared_bands_[cm⁻¹,km/mol]": [[733, 186], [871, 159], [1157, 641], [1221, 365], [3036, 153]], "atoms_Å": "Si 0.000 0.000 0.000; Cl 1.354 1.497 0.426; C 1.688 -1.984 0.660; O 0.436 -1.341 0.783; H 1.698 -2.831 1.346; H 1.841 -2.350 -0.358; H 2.505 -1.307 0.922; C -0.267 0.707 -2.579; O -0.003 -0.267 -1.591; H 0.434 1.542 -2.504; H -0.149 0.234 -3.554; H -1.287 1.087 -2.490; C -1.806 0.853 1.798; O -1.467 0.466 0.482; H -2.852 1.157 1.797; H -1.193 1.695 2.130; H -1.678 0.021 2.494"}}, {"species": "SiCl(OMe)2", "name": "chlorodimethoxosilicon", "formula": "C2H6ClO2Si", "spin": "doublet", "⟨S²⟩_in_ωB97M-V": 0.751, "starts_relaxed": {"by the learned potential": 32, "by DFT, until clearly higher": 3}, "in_PBE0-D3(BJ)": {"bonds_to_the_centre": [{"ligand": "Cl", "count": 1, "distances_Å": {"Si–Cl": 2.081}, "bond_order": 0.89, "relaxed_force_constant_N_per_m": 230, "ligand's_intrinsic_charge_e": -0.35}, {"ligand": "OMe", "count": 2, "distances_Å": {"Si–O": 1.625}, "bond_order": 0.86, "relaxed_force_constant_N_per_m": 474, "ligand's_intrinsic_charge_e": -0.42}], "angles_degrees": {"Cl–Si–O": [110], "O–Si–O": [105]}, "centre's_charge_e": {"intrinsic": 1.18, "Bader": 2.36}, "centre's_intrinsic_spin_population": 0.72, "dipole_moment_D": 0.64, "highest_filled_level_eV": -6.16, "orbital_gap_eV": 3.76, "zero_point_energy_kJ_per_mol": 228.4, "entropy_at_298_K_J_per_mol_K": 396, "strongest_harmonic_infrared_bands_[cm⁻¹,km/mol]": [[500, 102], [764, 138], [1140, 477], [1209, 174], [3036, 115]], "atoms_Å": "Si 0.000 0.000 0.000; Cl -0.210 1.993 -0.563; C 0.384 -0.886 -2.527; O 0.762 -0.837 -1.166; H 0.315 0.118 -2.953; H -0.575 -1.394 -2.653; H 1.151 -1.445 -3.060; C 0.819 0.581 2.512; O 0.975 -0.121 1.295; H 0.775 1.660 2.342; H 1.684 0.355 3.134; H -0.085 0.265 3.038"}}, {"species": "OMe", "name": "methoxyl radical", "formula": "CH3O", "smiles": "C[O]", "spin": "doublet", "⟨S²⟩_in_ωB97M-V": 0.754}], "run_times": ["search over shapes, conformers and spins, with the learned potential OrbMol-v2, 3 runs (5 to 17 atoms): 16 to 79 s each on 4 vCPUs (AMD EPYC).", "PBE0-D3(BJ) relaxations and vibrations, in the DFT code (17 atoms): 144 s on 8 vCPUs (AMD EPYC).", "single points in four functionals, with PBE0's charges and bond orders, in the DFT code (17 atoms): 79 s on 8 vCPUs (AMD EPYC).", "PBE0-D3(BJ) relaxations and vibrations, in the DFT code, 2 runs (5 to 12 atoms): 26 to 268 s each on 4 vCPUs (AMD EPYC).", "single points in four functionals, with PBE0's charges and bond orders, in the DFT code, 2 runs (5 to 12 atoms): 17 to 94 s each on 4 vCPUs (AMD EPYC).", "CCSD(T) in a triple-zeta basis, and MP2 in a quadruple-zeta one, in the DFT code, 2 runs (12 to 17 atoms): 232 to 370 s each on 16 vCPUs (AMD EPYC).", "CCSD(T) in a triple-zeta basis, and MP2 in a quadruple-zeta one, in the DFT code (5 atoms): 16 s on 4 vCPUs (AMD EPYC).", "PBE0-D3(BJ) single points of the two unrelaxed fragments, in the DFT code (12 atoms): 9 s on 4 vCPUs (AMD EPYC)."]}